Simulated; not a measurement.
{"defect": "a vacancy of Si", "place": "2.1 Å into the Si from interface 1, the (001) interface of Ge under Si", "stack": "Ge on Si(001)", "series": ["the Si vacancy in a stack of Ge on Si(001), by its depth at interface 1, the (001) interface of Ge under Si"], "model": "The clean cell has 240 atoms and is 12.2 × 12.2 Å in the plane. It repeats 17 Å of Ge and 16 Å of Si, with no vacuum. The cell is a coherent (001) superlattice of 17 Å of Ge and 16 Å of Si, with Si's r²SCAN lattice constant in the plane (a = 5.444 Å). The Ge is compressed by 4.1%. It was built from the ideal lattices, and r²SCAN relaxed its atoms and its period.", "method": "Plane-wave PAW DFT in our DFT code, with waves that fade out about a cutoff of 510 eV and end at 561, the one k-point (¼, ¼, ¼) and 0.01 eV of Gaussian smearing. The meta-GGA r²SCAN and the screened hybrid HSE06 each relaxed all the atoms, at a fixed lattice. The learned potential PET-MAD, which knows no charge, relaxed 62 starts near this site and proposed 20 forms. Rough neutral single points, and then the relaxed states' orbitals, suggested which charges could be stable with the Fermi level between about -1.0 and 1.1 eV on HSE06's scale below. No charge past ±4 was tried, nor past ±2 in a cell that differs from the clean one only by an O atom or an added H. r²SCAN relaxed the likeliest forms, and some that were built by rule, with the charge +2, +1, 0, −1, −2, −3 or −4. In each charge that it held, it also relaxed any new form among the lowest two that another learned potential found from those forms and 32 or more distortions. That search had two rounds, whose starts and forms are counted together, repeats included. The second had more and other distortions, and handed up to twice as many forms to r²SCAN. HSE06 relaxed the lowest of them and further starts, with the charge 0, −1, −2 or −3. Each charge's lowest state was then solved again, in every functional, with a free spin and a search for lower electronic states. A charge counts only if it stays at the defect. Its periodic images are removed by this study's own solution of Komsa and Pasquarello's model, with a Gaussian charge and a fitted dipole between layers of calculated permittivity, lined up at the far atoms. As a check, HSE06 relaxed each state again in a cell of twice the area, without that search. A layer's band edges are calculated apart, in the same functional on a k-mesh, and lined up by the potential at its inner atoms. They are the bulk material's, and lack a thin layer's confinement, though a monolayer's are those of the lone sheet. A crystal's have r²SCAN's shift from spin–orbit coupling, which nothing else has, and a glass's lie in the tails of its bands. No energy has vibrations or temperature.", "known_errors": "Against 10 measured levels of dangling bonds at Si and SiC under SiO₂, HSE06 was 0.58 eV off on average (28% of the gap). That failed our check, as it did no better between like cases than predicting no change. On Si its +1/0 levels were on average 0.31 eV too low (28%), and its 0/−1 levels 0.13 eV too high (12%). On SiC those of a C adatom over a second-layer C, which may not be the measured centre, were 2.01 eV too high (62%). Against 46 measured levels of main-group defects in bulk crystals, placed in the middle of such stacks' channels, HSE06 gave a value for 43, and was 0.13 eV off on average (7% of the gap). That missed our marks, but beat predicting no change between like cases. Against 24 measured levels of transition metals placed likewise, HSE06 was 0.18 eV off on average (13% of the gap). That passed our check. Against 7 measured valence offsets of heterojunctions, HSE06 was 0.12 eV off on average (23% of their size). That missed our marks, but beat predicting no change between like cases. HSE06's isotropic hyperfine couplings were a median of 22% from 9 measured ones. That missed our marks, but beat predicting no change between like cases. This stack's HSE06 barrier for holes from Ge into Si, as a mean over its interfaces, is 0.19 eV (24%) over the median of 2 laboratories' measurements. A 4×4 k-mesh moved r²SCAN's formation energies of seven defects by up to 0.03 eV (about 1%) in a stack on Si that is 12 Å wide, and a Si vacancy's by 0.18 eV (about 5%) in one of 11 Å. The search for forms had one round unless the method says two, and it can miss a lower one, above all in a glass. After one round, a harder search put some charge over 0.1 eV lower in r²SCAN in 18 of 70 random defects, by 0.55 eV on average (19% of those formation energies) and up to 1.3. After two, a third round did so in 8 of 50 others, by 0.47 eV on average (23% of those formation energies) and up to 1.0. A state with fewer than two unpaired electrons had our DFT code's light search for lower electronic states, and its standard one lowered none of 180 such states. In 139 defects, VASP's r²SCAN levels on the same structures differed by 0.02 eV on average (0.8% of the first layer's HSE06 gap).", "notes": ["In HSE06's charge −1 every held start rebonded, so that the defect left the site at which it was made, or spread into the glass. A level to a charge that stayed includes that rearrangement, which needn't be undone when the carrier returns.", "In r²SCAN charge 0 lies 0.64 eV lower, by its relaxation alone, once the defect has moved to a site nearby, which isn't counted here.", "In r²SCAN charge −2 lies 0.11 eV lower, by its relaxation alone, once the defect has moved to a site nearby, which r²SCAN's values leave out and the other functionals' include. So its levels and U with that charge don't compare with theirs.", "In HSE06 the conduction band of Si reaches into the gap of Ge, to 0.16 eV, so a level or a Fermi level over that lies in that band.", "At a level outside the gap of Ge, one of the two charges would in time give its carrier to those bands. It stays at the defect here, since this thin cell's gap is wider or its own atoms hold it."], "conventions": "Edges, levels and orbitals count from each functional's own valence edge of Ge, where that layer comes nearest to the defect. A formation energy has the Fermi level there, and exchanges atoms with Si. A solid element has its r²SCAN structure, a dense k-mesh, and no spin unless it's Cr, Mn, Fe, Co or Ni. Atoms keep their numbers in the clean stack. The near atoms' places count from the defect's centre, with z across the layers. Each is at its periodic image nearest that, so a bond may cross the cell's edge. An IAO charge is an atom's charge in our DFT code's intrinsic atomic orbitals. A distortion includes any shift of whole layers against each other, which so small a cell can exaggerate.", "the_site_in_the_clean_stack_in_HSE06": {"atoms": [{"atom": "Si131", "bonds_angstrom": ["Si 2.353", "Si 2.353", "Si 2.356", "Si 2.356"], "bond_angles_degrees": [109.3, 109.4, 109.4, 109.4, 109.6, 109.8], "iao_charge": 0.0}], "distances_between_its_neighbours_angstrom": [3.84, 3.84, 3.84, 3.84, 3.85, 3.85]}, "band_edges_eV": {"HSE06": {"Ge": {"valence": 0.0, "conduction": 0.45}, "Si": {"valence": -0.96, "conduction": 0.16}}, "HISS": {"Ge": {"valence": 0.0, "conduction": 0.66}, "Si": {"valence": -1.03, "conduction": 0.38}}, "TASK": {"Ge": {"valence": 0.0, "conduction": 0.56}, "Si": {"valence": -0.94, "conduction": 0.07}}, "r²SCAN": {"Ge": {"valence": 0.0, "conduction": 0.18}, "Si": {"valence": -0.9, "conduction": -0.15}}, "G₀W₀ from HSE06, in the bulk crystal, on HSE06's scale, with no like correction to the defect's levels": {"known_error": "G₀W₀'s edges aren't shown to be better than the hybrids'.", "Ge": {"valence": -0.54, "conduction": 0.08}, "Si": {"valence": -1.51, "conduction": -0.11}}}, "lowest held charges as the Fermi level rises through the gap of Ge": {"HSE06": ["−1", "−2"], "HISS": ["−1", "−2"], "TASK": ["−1", "−2"], "r²SCAN": ["−1", "−2"]}, "charge_transition_levels": [{"charges": "0/−1", "eV": {"HSE06": -0.76, "HISS": -0.71, "TASK": -0.87, "r²SCAN": -0.92}, "against Ge": {"under the valence edge": ["HSE06", "HISS", "TASK", "r²SCAN"]}, "in_HSE06": {"both_charges_can_be_the_lowest": true, "mass_weighted_distortion_angstrom_root_u": 13.0, "note": "The two charges differ in their bonds, so the distortion and any relaxation energy include that rebonding, which may have a barrier.", "from the edges of Ge, eV": {"over_valence": -0.76, "under_conduction": 1.21}, "from the edges of Si, eV": {"over_valence": 0.2, "under_conduction": 0.92}, "at the fixed atoms of charge 0": {"vertical_level_eV": 0.02}, "at the fixed atoms of charge −1": {"vertical_level_eV": -0.26}, "eV in a cell of twice the area": -0.77}}, {"charges": "−1/−2", "eV": {"HSE06": 0.2, "HISS": 0.47, "TASK": 0.05, "r²SCAN": 0.04}, "against Ge": {"in the gap": ["HSE06", "HISS", "TASK", "r²SCAN"]}, "in_HSE06": {"both_charges_can_be_the_lowest": true, "from the edges of Ge, eV": {"over_valence": 0.2, "under_conduction": 0.24}, "from the edges of Si, eV": {"over_valence": 1.17, "under_conduction": -0.04}, "eV in a cell of twice the area": 0.14}}], "charge_states": [{"charge": "0", "formation_energy_eV": {"HSE06": 3.95, "HISS": 4.71, "r²SCAN": 3.76}, "in_HSE06": {"net_spin_moment_mu_B": 0, "atoms": [{"atom": "Si125", "bonds_angstrom": {"Si140": 2.363, "Ge116": 2.396, "Ge115": 2.52}, "bond_angles_degrees": [96.5, 98.6, 106.0], "iao_charge": 0.01, "iao_charge_in_the_clean_stack": 0.04}, {"atom": "Si129", "bonds_angstrom": {"Si139": 2.364, "Ge119": 2.397, "Ge111": 2.523}, "bond_angles_degrees": [96.4, 98.6, 105.9], "iao_charge": 0.01, "iao_charge_in_the_clean_stack": 0.04}, {"atom": "Si141", "bonds_angstrom": {"Si136": 2.359, "Si156": 2.361, "Si151": 2.495}, "bond_angles_degrees": [99.6, 100.4, 106.9], "iao_charge": -0.02, "iao_charge_in_the_clean_stack": 0.0}, {"atom": "Si148", "bonds_angstrom": {"Si138": 2.358, "Si159": 2.361, "Si155": 2.497}, "bond_angles_degrees": [99.6, 100.4, 107.0], "iao_charge": -0.02, "iao_charge_in_the_clean_stack": 0.0}], "distances_across_the_defect_angstrom": {"Si129–Si148": 2.89, "Si125–Si141": 2.9, "Si129–Si141": 3.44, "Si125–Si129": 3.45, "Si125–Si148": 3.45, "Si141–Si148": 3.5}, "largest_move_of_a_host_atom_angstrom": {"within 5 Å": 0.51, "beyond": 0.18}, "localised_orbitals": [{"eV": 0.05, "spin": "both", "filling": 0.0, "share_on_the_near_atoms": 0.58, "largest_shares": {"Si141": 0.09, "Si125": 0.09, "Si148": 0.08, "Si129": 0.08}}, {"eV": 0.08, "spin": "both", "filling": 0.0, "share_on_the_near_atoms": 0.57, "largest_shares": {"Si148": 0.1, "Si129": 0.09, "Si141": 0.08, "Si125": 0.08}}], "included_correction_for_periodic_images_eV": 0.0, "near_atoms_angstrom": {"Si129": [-0.79, 1.53, -0.97], "Si125": [0.79, -1.53, -0.97], "Si141": [1.72, 0.32, 1.06], "Si148": [-1.72, -0.32, 1.06], "Ge111": [1.07, 2.27, -2.5], "Ge115": [-1.07, -2.27, -2.51], "Si155": [-1.16, -2.26, 2.52], "Si151": [1.16, 2.26, 2.53], "Ge119": [-2.44, 1.22, -2.68], "Ge116": [2.44, -1.22, -2.68], "Si136": [3.64, 1.17, 0.0], "Si156": [2.45, -1.24, 2.67], "Si138": [-3.65, -1.17, 0.0], "Si159": [-2.45, 1.24, 2.67], "Si139": [-1.27, 3.62, 0.03], "Si140": [1.27, -3.62, 0.03], "Si165": [0.61, -1.81, 4.01]}}, "change of HSE06's formation energy in a cell of twice the area, eV": 0.01, "higher_forms_without_the_electronic_search": {"r²SCAN": [{"eV_higher": 0.03, "net_spin_moment_mu_B": 0}, {"eV_higher": 0.06, "net_spin_moment_mu_B": 0}]}}, {"charge": "−1", "formation_energy_eV": {"HSE06": 3.19, "HISS": 3.99, "r²SCAN": 2.84}, "in_HSE06": {"net_spin_moment_mu_B": 1, "atoms": [{"atom": "Si125", "bonds_angstrom": {"Si140": 2.376, "Si129": 2.396, "Ge115": 2.399, "Ge116": 2.408}, "bond_angles_degrees": [105.7, 105.8, 107.5, 110.1, 110.9, 116.2], "iao_charge": 0.05, "iao_charge_in_the_clean_stack": 0.04}, {"atom": "Si129", "bonds_angstrom": {"Si141": 2.351, "Si148": 2.359, "Si125": 2.396}, "bond_angles_degrees": [102.0, 103.0, 105.1], "iao_charge": -0.15, "iao_charge_in_the_clean_stack": 0.04}, {"atom": "Si141", "bonds_angstrom": {"Si156": 2.351, "Si129": 2.351, "Si151": 2.357, "Si136": 2.357}, "bond_angles_degrees": [105.8, 107.6, 107.9, 109.0, 109.6, 116.7], "iao_charge": 0.0, "iao_charge_in_the_clean_stack": 0.0}, {"atom": "Si148", "bonds_angstrom": {"Si138": 2.35, "Si155": 2.354, "Si159": 2.357, "Si129": 2.359}, "bond_angles_degrees": [106.4, 107.8, 108.0, 108.0, 109.6, 116.9], "iao_charge": 0.01, "iao_charge_in_the_clean_stack": 0.0}, {"atom": "Ge111", "bonds_angstrom": {"Ge101": 2.451, "Ge109": 2.453, "Si121": 2.531}, "bond_angles_degrees": [99.3, 99.4, 100.7], "iao_charge": -0.01, "iao_charge_in_the_clean_stack": -0.04}, {"atom": "Ge119", "bonds_angstrom": {"Ge104": 2.451, "Ge108": 2.454, "Si123": 2.532}, "bond_angles_degrees": [99.3, 99.4, 100.7], "iao_charge": -0.01, "iao_charge_in_the_clean_stack": -0.04}, {"atom": "Si139", "bonds_angstrom": {"Si144": 2.351, "Si149": 2.359, "Si124": 2.397}, "bond_angles_degrees": [102.0, 103.0, 105.1], "iao_charge": -0.15, "iao_charge_in_the_clean_stack": 0.0}], "distances_across_the_defect_angstrom": {"Si129–Si141": 2.35, "Si129–Si148": 2.36, "Si125–Si129": 2.4, "Si125–Si141": 3.69, "Si125–Si148": 3.72, "Si141–Si148": 3.74}, "new_bonds_angstrom": {"Si125–Si129": 2.4, "Si129–Si141": 2.35, "Si129–Si148": 2.36}, "broken_bonds_angstrom": {"Ge111–Si129": 3.43, "Ge119–Si129": 3.45, "Si129–Si139": 3.34}, "largest_move_of_a_host_atom_angstrom": {"within 5 Å": 2.12, "beyond": 0.18}, "hirshfeld_spins": {"Si129": 0.21, "Si139": 0.21, "Si124": 0.05, "Si125": 0.05}, "hyperfine_couplings_MHz": [{"atom": "Si139", "isotope": "Si-29", "isotropic": -354.4, "principal_values": [-402.7, -331.9, -328.6]}, {"atom": "Si129", "isotope": "Si-29", "isotropic": -354.1, "principal_values": [-402.2, -331.7, -328.4]}, {"atom": "Si125", "isotope": "Si-29", "isotropic": -44.3, "principal_values": [-54.9, -40.2, -38.0]}, {"atom": "Si124", "isotope": "Si-29", "isotropic": -44.2, "principal_values": [-54.7, -40.0, -37.8]}], "included_correction_for_periodic_images_eV": 0.04, "near_atoms_angstrom": {"Si129": [-0.07, 0.26, -0.05], "Si125": [0.6, -1.68, -1.29], "Si148": [-1.77, -0.58, 1.36], "Si141": [1.78, 0.6, 1.36], "Si139": [-1.16, 3.41, -0.05], "Ge111": [0.73, 2.28, -2.7], "Ge119": [-1.96, 1.39, -2.7], "Si138": [-3.59, -1.19, 0.0], "Si140": [1.19, -3.59, -0.01], "Si136": [3.6, 1.22, 0.01], "Ge115": [-1.17, -2.39, -2.73], "Si155": [-1.22, -2.42, 2.71], "Si156": [2.42, -1.21, 2.72], "Si151": [1.22, 2.44, 2.72], "Ge116": [2.46, -1.17, -2.73], "Si159": [-2.45, 1.22, 2.72], "Si123": [-3.99, 0.7, -1.35], "Si121": [2.76, 2.96, -1.35], "Si149": [0.54, 4.24, 1.36], "Si144": [-3.01, 3.07, 1.36], "Si165": [0.6, -1.83, 4.08], "Ge108": [-1.79, -0.55, -4.19], "Ge101": [1.78, 0.64, -4.2], "Si124": [-1.83, 5.35, -1.29], "Ge109": [0.56, 4.22, -4.19], "Ge104": [-3.0, 3.03, -4.2]}}, "change of HSE06's formation energy in a cell of twice the area, eV": 0.01, "higher_forms_without_the_electronic_search": {"r²SCAN": [{"eV_higher": 0.06, "net_spin_moment_mu_B": 1, "new_bonds_angstrom": {"Si125–Si129": 2.47, "Si125–Si141": 2.37, "Si125–Si148": 2.37}, "broken_bonds_angstrom": {"Ge115–Si125": 3.37, "Ge116–Si125": 3.39, "Si125–Si140": 3.0}}]}}, {"charge": "−2", "formation_energy_eV": {"HSE06": 3.4, "HISS": 4.47, "r²SCAN": 2.88}, "in_HSE06": {"net_spin_moment_mu_B": 0, "atoms": [{"atom": "Si125", "bonds_angstrom": {"Ge116": 2.388, "Ge115": 2.389, "Si140": 2.426, "Si129": 2.554}, "bond_angles_degrees": [101.3, 102.1, 105.8, 108.7, 109.7, 127.2], "iao_charge": -0.02, "iao_charge_in_the_clean_stack": 0.04}, {"atom": "Si129", "bonds_angstrom": {"Si148": 2.516, "Si141": 2.516, "Si125": 2.554}, "bond_angles_degrees": [89.9, 90.3, 92.3], "iao_charge": 0.12, "iao_charge_in_the_clean_stack": 0.04}, {"atom": "Si141", "bonds_angstrom": {"Si151": 2.355, "Si136": 2.358, "Si156": 2.416, "Si129": 2.516}, "bond_angles_degrees": [103.0, 103.6, 106.4, 108.0, 108.3, 126.4], "iao_charge": -0.06, "iao_charge_in_the_clean_stack": 0.0}, {"atom": "Si148", "bonds_angstrom": {"Si159": 2.356, "Si138": 2.36, "Si155": 2.411, "Si129": 2.516}, "bond_angles_degrees": [101.8, 103.5, 106.2, 108.6, 109.2, 126.8], "iao_charge": -0.06, "iao_charge_in_the_clean_stack": 0.0}, {"atom": "Ge111", "bonds_angstrom": {"Si121": 2.407, "Ge101": 2.448, "Ge109": 2.506}, "bond_angles_degrees": [94.2, 98.8, 106.1], "iao_charge": -0.16, "iao_charge_in_the_clean_stack": -0.04}, {"atom": "Ge119", "bonds_angstrom": {"Si123": 2.404, "Ge108": 2.447, "Ge104": 2.509}, "bond_angles_degrees": [94.7, 99.8, 105.3], "iao_charge": -0.15, "iao_charge_in_the_clean_stack": -0.04}, {"atom": "Si139", "bonds_angstrom": {"Si144": 2.357, "Si149": 2.357, "Si124": 2.442}, "bond_angles_degrees": [98.8, 99.6, 107.9], "iao_charge": -0.1, "iao_charge_in_the_clean_stack": 0.0}], "distances_across_the_defect_angstrom": {"Si129–Si148": 2.52, "Si129–Si141": 2.52, "Si125–Si129": 2.55, "Si125–Si148": 3.58, "Si125–Si141": 3.59, "Si141–Si148": 3.63}, "new_bonds_angstrom": {"Si125–Si129": 2.55, "Si129–Si141": 2.52, "Si129–Si148": 2.52}, "broken_bonds_angstrom": {"Ge111–Si129": 2.79, "Ge119–Si129": 2.78, "Si129–Si139": 2.75}, "largest_move_of_a_host_atom_angstrom": {"within 5 Å": 1.46, "beyond": 0.27}, "localised_orbitals": [{"eV": 0.62, "spin": "both", "filling": 0.0, "share_on_the_near_atoms": 0.46, "largest_shares": {"Si129": 0.12, "Si139": 0.06, "Si125": 0.04, "Si148": 0.04}}], "included_correction_for_periodic_images_eV": 0.13, "near_atoms_angstrom": {"Si129": [-0.25, 0.74, -0.45], "Si125": [0.5, -1.53, -1.35], "Si141": [1.66, 0.75, 1.18], "Si148": [-1.78, -0.42, 1.18], "Ge119": [-2.15, 1.11, -2.45], "Ge111": [1.05, 2.2, -2.44], "Si139": [-1.1, 3.31, 0.04], "Si140": [1.15, -3.48, -0.05], "Si156": [2.35, -1.09, 2.6], "Si155": [-1.23, -2.29, 2.59], "Ge116": [2.4, -1.21, -2.75], "Si138": [-3.66, -1.23, 0.01], "Si136": [3.64, 1.28, 0.01], "Ge115": [-1.2, -2.45, -2.75], "Si159": [-2.47, 1.24, 2.71], "Si151": [1.23, 2.49, 2.71], "Si165": [0.58, -1.77, 4.01], "Si123": [-4.24, 0.58, -1.37], "Si121": [3.02, 3.07, -1.37], "Si144": [-3.03, 3.07, 1.37], "Si149": [0.58, 4.3, 1.37], "Ge108": [-1.86, -0.6, -4.17], "Ge101": [1.85, 0.67, -4.18], "Si124": [-1.75, 5.27, -1.27], "Ge104": [-2.93, 2.88, -4.05], "Ge109": [0.62, 4.08, -4.04]}}, "change of HSE06's formation energy in a cell of twice the area, eV": -0.05, "higher_forms_without_the_electronic_search": {"r²SCAN": [{"eV_higher": 0.34, "net_spin_moment_mu_B": 0, "new_bonds_angstrom": {"Si125–Si141": 2.64}}]}}], "charges_tried_and_not_held": {"HSE06": {"−3": "an electron lay in the stack's own empty states, wholly or in part"}, "r²SCAN": {"+2": "a hole lay in the stack's own filled states, wholly or in part", "+1": "a hole lay in the stack's own filled states, wholly or in part", "−3": "an electron lay in the stack's own empty states, wholly or in part", "−4": "an electron lay in the stack's own empty states, wholly or in part"}}, "agreement_of_the_functionals": {"formation_energies_of_one_sign": "3 of 3"}, "run_times": ["r²SCAN relaxation in our DFT code (240 atoms): 79 s on 16 vCPUs (AMD EPYC).", "search of the defect's forms with the learned potential PET-MAD, 2 runs (239 atoms): 337 to 397 s each on 16 vCPUs (AMD EPYC, Intel Xeon).", "r²SCAN single point with a search for lower states in our DFT code (240 atoms): 116 s on 32 vCPUs (AMD EPYC).", "r²SCAN rough single points on the proposed forms in our DFT code, 6 runs (239 atoms): 180 to 345 s each on 16 vCPUs (AMD EPYC 9755, Intel Xeon 6975P-C).", "r²SCAN relaxation in our DFT code, 42 runs (239 atoms): 11 to 79 s each on one H100.", "relaxations with a learned potential, and not DFT, 6 runs (239 atoms): 5 to 13 s each on one shared H100.", "r²SCAN single point with a search for lower states in our DFT code, 3 runs (239 atoms): 18 to 19 s each on one H100.", "HSE06 relaxation in our DFT code (240 atoms): 18 s on one H200.", "HSE06 single point with a search for lower states in our DFT code (240 atoms): 51 s on one H200.", "HSE06 relaxation in our DFT code, 9 runs (239 to 480 atoms): 18 to 121 s each on one H100.", "HSE06 single point with a search for lower states in our DFT code, 5 runs (239 atoms): 53 to 304 s each on one H100.", "HISS single point with a search for lower states in our DFT code, 3 runs (239 atoms): 67 to 72 s each on one H100.", "HISS single point with a search for lower states in our DFT code (240 atoms): 83 s on one H200.", "TASK single point with a search for lower states in our DFT code, 3 runs (239 atoms): 14 to 19 s each on one H100.", "TASK single point with a search for lower states in our DFT code (240 atoms): 118 s on 32 vCPUs (AMD EPYC)."]}